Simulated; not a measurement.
{"formula": "SnGeS2", "space_group": "Pmc2_1", "property": "lattice thermal conductivity", "of": {"temperature_K": 600}, "method": {"name": "the phonons' Boltzmann equation with three-phonon, four-phonon and isotope scattering, and wave-like tunnelling between branches, on forces from r²SCAN+rVV10", "program": "The DFT code, phono3py 4.13 and FourPhonon 1.3, with our own scripts for the force constants", "known_error": "In our test of r²SCAN+rVV10 near 300 K on 14 crystals of layers or chains, and none of molecules, it was typically a factor of 1.4 from the measured value, and mostly too high."}, "notes": ["Sn and Ge are ordered here on sites with like surroundings, over which a real sample may mix them at random. The conductivity is the ordered model's. Scattering by disorder is left out, so the disordered alloy's may be several times lower, above all where it mixes unlike masses.", "The conductivity is a mean over directions, for the perfect lattice as it is at 0 K, whether or not that survives to this temperature.", "The force constants were fitted to the forces in 178 randomly displaced supercells, with Born charges found by perturbation theory with r²SCAN.", "Across weak bonds the value is the least sure: in three layered crystals, other random supercells moved it by 11 to 24%, and the ratio of the best direction to the worst by up to 37%.", "The strongest bonds set the cubic forces' share, which says little of a loosely held atom.", "The carriers' medians are weighted by the heat that each mode carries, and that of the free path needn't be the product of the other two. These medians follow whichever modes still carry the heat, so more scattering can raise them.", "The carriers' speed along a direction is only its part that way, and the figures that name no direction are of the mean.", "Branches are counted from the lowest at each wavevector.", "The phonons' mesh has 1,275 wavevectors, and a listed mode's share of the heat is that of all its equivalent wavevectors together. The modes nearest Γ also stand for the longer waves that the mesh misses, so their shares, and those of the lowest frequencies, depend on the mesh. The four-phonon rates are sampled at random, so the lifetime and share of a mode that is scattered mostly that way can be far off.", "Tunnelling between branches is in the conductivity, and is left out of the shares of the heat and of the medians.", "An element's sites are numbered in the order in which the structure lists them.", "Wavevectors q are in the reciprocal axes of the conventional cell.", "The values leave out spin–orbit coupling."], "caution": "Some of these results are doubtful; see the notes after them.", "values": {"conductivity_W_per_m_K": 1.3, "conductivity_by_axis_W_per_m_K": {"a": 2.2, "b": 0.91, "c": 0.74}, "isotopically_pure_conductivity_W_per_m_K": 1.3, "conductivity_in_100_nm_grains_W_per_m_K": 1.1, "conductivity_by_axis_within_one_100_nm_grain_W_per_m_K": {"a": 1.9, "b": 0.76, "c": 0.62}, "frequency_below_which_heat_is_carried_in_100_nm_grains_cm-1": {"50%": 56, "90%": 123}, "percent_of_heat_by_the_lowest_three_branches_in_100_nm_grains": 48, "lattice_thermal_diffusivity_mm2_per_s": 0.71, "isochoric_heat_capacity_MJ_per_m3_K": 1.8, "heat_carriers": {"median_free_path_nm": 6.7, "median_speed_km_per_s": 1.7, "median_lifetime_ps": 3.8, "percent_of_heat_capacity_that_carries_half_the_heat": 1.9}, "heat_carriers_along_the_best_direction": {"median_speed_km_per_s": 1.5, "median_lifetime_ps": 3.0, "percent_of_heat_capacity_that_carries_half_the_heat": 2.8}, "heat_carriers_along_the_worst_direction": {"median_speed_km_per_s": 1.6, "median_lifetime_ps": 7.5, "percent_of_heat_capacity_that_carries_half_the_heat": 0.25}, "frequency_below_which_heat_is_carried_cm-1": {"50%": 47, "90%": 120}, "percent_of_heat_by_frequency_cm-1": {"0 to 25": 23, "25 to 50": 30, "50 to 75": 18, "75 to 100": 12, "100 to 125": 9, "125 to 150": 2, "150 to 175": 0, "175 to 200": 1, "200 to 225": 2, "over 225": 4}, "percent_of_heat_by_branch": {"1": 17, "2": 17, "3": 20, "4": 7, "5": 8, "6": 6, "7 to 24": 25}, "modes_that_carry_the_most_heat": [{"branch": 3, "at": "q = (1/17, 0, 0)", "equivalent_wavevectors": 2, "frequency_cm-1": 22, "speed_km_per_s": 4.1, "lifetime_ps": 23, "percent_of_heat": 2.2}, {"branch": 3, "at": "q = (1/17, 1/15, 0)", "equivalent_wavevectors": 4, "frequency_cm-1": 32, "speed_km_per_s": 4.2, "lifetime_ps": 12, "percent_of_heat": 2.2}, {"branch": 3, "at": "q = (0, 1/15, 0)", "equivalent_wavevectors": 2, "frequency_cm-1": 15, "speed_km_per_s": 2.8, "lifetime_ps": 44, "percent_of_heat": 1.9}, {"branch": 3, "at": "q = (1/17, 1/15, 1/5)", "equivalent_wavevectors": 8, "frequency_cm-1": 37, "speed_km_per_s": 3.6, "lifetime_ps": 7.3, "percent_of_heat": 1.8}, {"branch": 2, "at": "q = (1/17, 0, 0)", "equivalent_wavevectors": 2, "frequency_cm-1": 16, "speed_km_per_s": 3.0, "lifetime_ps": 32, "percent_of_heat": 1.6}, {"branch": 3, "at": "q = (1/17, 0, 1/5)", "equivalent_wavevectors": 4, "frequency_cm-1": 31, "speed_km_per_s": 3.6, "lifetime_ps": 11, "percent_of_heat": 1.6}, {"branch": 3, "at": "q = (0, 0, 1/5)", "equivalent_wavevectors": 2, "frequency_cm-1": 21, "speed_km_per_s": 3.3, "lifetime_ps": 18, "percent_of_heat": 1.4}, {"branch": 1, "at": "q = (1/17, 1/15, 0)", "equivalent_wavevectors": 4, "frequency_cm-1": 11, "speed_km_per_s": 2.2, "lifetime_ps": 28, "percent_of_heat": 1.3}], "heat_capacity_weighted_anharmonic_linewidth_percent_of_frequency": 5.0, "cubic_forces_at_classical_thermal_displacements_percent_of_harmonic": 29, "four_phonon_percent_of_heat_carrying_phonons_scattering": 17, "tunnelling_percent_of_conductivity": 13}, "structure": {"cell": {"a": 3.777, "b": 4.446, "c": 10.802}, "sites": [["Sn", "2a", 0, 0.1217, 0], ["Ge", "2b", 0.5, 0.3877, 0.2381], ["S", "2a", 0, 0.262, 0.7571], ["S", "2b", 0.5, 0.273, 0.4552]], "relaxed_in": "r²SCAN+rVV10", "starting_structure": "a calculated one from the Open Quantum Materials Database"}, "ground_state": {"method": "r²SCAN+rVV10", "program": "dft", "energy_above_hull_meV_per_atom": 20, "magnetic_order": "none"}, "notes_on_the_results": {"notes": ["The conductivity would be 20% higher without four-phonon scattering, and 2% lower in the relaxation-time approximation.", "Our own correction for the longest sound waves, which phono3py's mesh samples poorly, gives 9% of the conductivity.", "The grains' walls are taken to scatter every phonon. The conductivity in grains includes 0.17 W/(m K) of tunnelling, which was calculated again with the walls' scattering added to the modes' widths. The values by axis within one grain include tunnelling.", "Tunnelling isn't calculated again for the mean values without four-phonon scattering and with one isotope of each element, but is held at 0.17 W/(m K).", "By the fitted force constants, the lowest optical mode at Γ is 43 cm⁻¹, moving the atoms mostly along b, with 67% of its kinetic energy on Sn, 17% on Ge and 16% on S (11% on S2); and the lowest mode of the waves that double the cell, at q = (0, 0, 1/2), is 32 cm⁻¹, moving the atoms mostly along b, with 53% of its kinetic energy on Sn, 25% on Ge and 22% on S (12% on S2 and 10% on S1). Under 40 cm⁻¹ the fit can be off by tens of cm⁻¹, and can hide a weak instability. A mode can be low because its atoms are heavy, so these shares needn't show which atom is held most loosely.", "At 600 K its phonons are strongly damped. Heat then also shifts their frequencies, which is left out, and can change the value by a third or more.", "A separate calculation of its harmonic spectrum, by frozen waves, found no imaginary mode at its own wavevectors.", "The remaining notes are on the crystal's structure and ground state.", "At its size, the gap in r²SCAN+rVV10 is typically 20 to 40% too narrow, by our tests, and can be under half the real one."]}, "run_times": {"this_property": ["Drawing of randomly displaced supercells: 1 s on 4 vCPUs (AMD EPYC).", "r²SCAN+rVV10 single point, 144 runs: from 5 s (32 atoms, 2×2×2 k-mesh) to 16 s (40 atoms, 18 k-points) on 16 vCPUs (AMD EPYC), summing to 22 min.", "r²SCAN+rVV10 single point, 38 runs (24 atoms, 12 k-points): 13 to 17 s each on 4 vCPUs (AMD EPYC), summing to 9.2 min.", "r²SCAN DFPT permittivity and Born charges with their ground state (8 atoms, 120 k-points, 360-point k-mesh for the density and further k-points of its own for the field's response): 61 s on 16 vCPUs (AMD EPYC).", "phono3py and FourPhonon, phonon Boltzmann transport with three-phonon scattering and randomly sampled four-phonon processes, after a fit of force constants to given forces (8 atoms, 1,275 three-phonon q-points): 3.4 min on 16 vCPUs (Intel Xeon).", "Together these used 7.7 vCPU-hours."]}}